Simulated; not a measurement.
{"formula": "Sn2GeF8", "space_group": "C2/m", "property": "shifts of the vibrations at Γ with pressure", "method": {"name": "harmonic modes at Γ, from force constants by displacements in r²SCAN+rVV10, in cells with 2% less and more volume, with the shape and atoms relaxed", "program": "The DFT code, with our own scripts for the modes and their slopes", "known_error": "In our tests on 14 insulators without moments, half of 62 measured slopes, all under 10 cm⁻¹ per GPa, were met within 0.4, and nine in ten within 1.1."}, "notes": ["A Grüneisen parameter is −d ln ν/d ln V, and a slope is that times the frequency over the bulk modulus, both at zero pressure and 0 K.", "A line whose frequency is imaginary or zero is given no shift.", "In our tests, two codes' Grüneisen parameters differed by up to 0.15 for lines above 170 cm⁻¹, and mostly by up to 0.4 for those from 90 to 150, and none under 90 was compared. For a line near 90 cm⁻¹ that pressure softens fast, they were −5.9 and −4.4.", "Polar modes are taken at their transverse frequencies.", "The cell's angles change too, so the axes' changes needn't add up to the volume's.", "A negative frequency is an imaginary one.", "Wavevectors q are in the reciprocal axes of the conventional cell.", "The values leave out spin–orbit coupling.", "The remaining notes are on the crystal's structure and ground state.", "The gap of a halide in r²SCAN+rVV10 is typically 25 to 35% too narrow, by our tests."], "caution": "Some of these results are doubtful; see the notes after them.", "values": {"highest_mode_slope_cm-1_per_GPa": null, "highest_mode_gruneisen_parameter": null, "least_gruneisen_parameter_of_modes_from_50_cm-1": null, "modes": [{"frequency_cm-1": -30, "symmetry": "Bg", "allowed_in": "Raman", "gruneisen_parameter": null, "slope_cm-1_per_GPa": null, "kinetic_energy_and_motion": "F 100%; turns GeF₆ groups"}, {"frequency_cm-1": 79, "symmetry": "Ag", "allowed_in": "Raman", "gruneisen_parameter": null, "slope_cm-1_per_GPa": null, "kinetic_energy_and_motion": "Sn 62%, F 38%"}, {"frequency_cm-1": 90, "symmetry": "Bg", "allowed_in": "Raman", "gruneisen_parameter": null, "slope_cm-1_per_GPa": null, "kinetic_energy_and_motion": "Sn 77%, F 23%"}, {"frequency_cm-1": 102, "symmetry": "Bu", "allowed_in": "infrared", "gruneisen_parameter": null, "slope_cm-1_per_GPa": null, "kinetic_energy_and_motion": "Sn 40%, F 40%, Ge 20%; shifts GeF₆ groups"}, {"frequency_cm-1": 114, "symmetry": "Bu", "allowed_in": "infrared", "gruneisen_parameter": null, "slope_cm-1_per_GPa": null, "kinetic_energy_and_motion": "F 49%, Sn 35%, Ge 16%; shifts GeF₆ groups"}, {"frequency_cm-1": 115, "symmetry": "Au", "allowed_in": "infrared", "gruneisen_parameter": null, "slope_cm-1_per_GPa": null, "kinetic_energy_and_motion": "F 55%, Sn 34%"}, {"frequency_cm-1": 118, "symmetry": "Ag", "allowed_in": "Raman", "gruneisen_parameter": null, "slope_cm-1_per_GPa": null, "kinetic_energy_and_motion": "F 63%, Sn 37%; turns GeF₆ groups"}, {"frequency_cm-1": 135, "symmetry": "Bg", "allowed_in": "Raman", "gruneisen_parameter": null, "slope_cm-1_per_GPa": null, "kinetic_energy_and_motion": "F 80%, Sn 20%"}, {"frequency_cm-1": 153, "symmetry": "Au", "allowed_in": "infrared", "gruneisen_parameter": null, "slope_cm-1_per_GPa": null, "kinetic_energy_and_motion": "F 87%"}, {"frequency_cm-1": 164, "symmetry": "Bg", "allowed_in": "Raman", "gruneisen_parameter": null, "slope_cm-1_per_GPa": null, "kinetic_energy_and_motion": "F 98%"}, {"frequency_cm-1": 168, "symmetry": "Ag", "allowed_in": "Raman", "gruneisen_parameter": null, "slope_cm-1_per_GPa": null, "kinetic_energy_and_motion": "Sn 91%"}, {"frequency_cm-1": 197, "symmetry": "Au", "allowed_in": "infrared", "gruneisen_parameter": null, "slope_cm-1_per_GPa": null, "kinetic_energy_and_motion": "F 99%; bends GeF₆ groups"}, {"frequency_cm-1": 219, "symmetry": "Bu", "allowed_in": "infrared", "gruneisen_parameter": null, "slope_cm-1_per_GPa": null, "kinetic_energy_and_motion": "F 96%; bends GeF₆ groups"}, {"frequency_cm-1": 224, "symmetry": "Au", "allowed_in": "infrared", "gruneisen_parameter": null, "slope_cm-1_per_GPa": null, "kinetic_energy_and_motion": "F 97%; bends GeF₆ groups"}, {"frequency_cm-1": 269, "symmetry": "Bu", "allowed_in": "infrared", "gruneisen_parameter": null, "slope_cm-1_per_GPa": null, "kinetic_energy_and_motion": "F 87%; stretches Sn–F"}, {"frequency_cm-1": 274, "symmetry": "Ag", "allowed_in": "Raman", "gruneisen_parameter": null, "slope_cm-1_per_GPa": null, "kinetic_energy_and_motion": "F 97%; stretches Sn–F"}, {"frequency_cm-1": 296, "symmetry": "Bg", "allowed_in": "Raman", "gruneisen_parameter": null, "slope_cm-1_per_GPa": null, "kinetic_energy_and_motion": "F 100%; bends GeF₆ groups"}, {"frequency_cm-1": 312, "symmetry": "Ag", "allowed_in": "Raman", "gruneisen_parameter": null, "slope_cm-1_per_GPa": null, "kinetic_energy_and_motion": "F 100%; bends GeF₆ groups"}, {"frequency_cm-1": 316, "symmetry": "Ag", "allowed_in": "Raman", "gruneisen_parameter": null, "slope_cm-1_per_GPa": null, "kinetic_energy_and_motion": "F 100%; bends GeF₆ groups"}, {"frequency_cm-1": 318, "symmetry": "Bu", "allowed_in": "infrared", "gruneisen_parameter": null, "slope_cm-1_per_GPa": null, "kinetic_energy_and_motion": "F 61%, Ge 37%; bends GeF₆ groups"}, {"frequency_cm-1": 321, "symmetry": "Au", "allowed_in": "infrared", "gruneisen_parameter": null, "slope_cm-1_per_GPa": null, "kinetic_energy_and_motion": "F 56%, Ge 40%; bends GeF₆ groups"}, {"frequency_cm-1": 346, "symmetry": "Bu", "allowed_in": "infrared", "gruneisen_parameter": null, "slope_cm-1_per_GPa": null, "kinetic_energy_and_motion": "F 72%, Ge 23%; bends GeF₆ groups"}, {"frequency_cm-1": 373, "symmetry": "Bu", "allowed_in": "infrared", "gruneisen_parameter": null, "slope_cm-1_per_GPa": null, "kinetic_energy_and_motion": "F 77%; stretches Sn–F"}, {"frequency_cm-1": 394, "symmetry": "Ag", "allowed_in": "Raman", "gruneisen_parameter": null, "slope_cm-1_per_GPa": null, "kinetic_energy_and_motion": "F 93%; stretches Sn–F"}, {"frequency_cm-1": 404, "symmetry": "Bg", "allowed_in": "Raman", "gruneisen_parameter": null, "slope_cm-1_per_GPa": null, "kinetic_energy_and_motion": "F 100%; stretches Ge–F antisymmetrically"}, {"frequency_cm-1": 450, "symmetry": "Ag", "allowed_in": "Raman", "gruneisen_parameter": null, "slope_cm-1_per_GPa": null, "kinetic_energy_and_motion": "F 100%; stretches Ge–F antisymmetrically"}, {"frequency_cm-1": 538, "symmetry": "Au", "allowed_in": "infrared", "gruneisen_parameter": null, "slope_cm-1_per_GPa": null, "kinetic_energy_and_motion": "F 72%, Ge 27%; stretches Ge–F antisymmetrically"}, {"frequency_cm-1": 563, "symmetry": "Bu", "allowed_in": "infrared", "gruneisen_parameter": null, "slope_cm-1_per_GPa": null, "kinetic_energy_and_motion": "F 76%, Ge 24%; stretches Ge–F antisymmetrically"}, {"frequency_cm-1": 582, "symmetry": "Bu", "allowed_in": "infrared", "gruneisen_parameter": null, "slope_cm-1_per_GPa": null, "kinetic_energy_and_motion": "F 75%, Ge 25%; stretches Ge–F antisymmetrically"}, {"frequency_cm-1": 614, "symmetry": "Ag", "allowed_in": "Raman", "gruneisen_parameter": null, "slope_cm-1_per_GPa": null, "kinetic_energy_and_motion": "F 100%; stretches Ge–F symmetrically"}], "bulk_modulus_GPa": 21, "percent_change_of_axes_for_1_percent_of_volume": {"a": 0.23, "b": 0.07, "c": 0.71}}, "structure": {"cell": {"a": 9.406, "b": 7.13, "c": 5.32, "beta": 105.67}, "sites": [["Sn", "4i", 0.355, 0, 0.7097], ["Ge", "2a", 0, 0, 0], ["F", "4i", 0.1148, 0, 0.7795], ["F", "4i", 0.3999, 0, 0.1167], ["F", "8j", 0.1152, 0.1785, 0.1966]], "relaxed_in": "r²SCAN+rVV10", "starting_structure": "a calculated one from the Alexandria database"}, "ground_state": {"method": "r²SCAN+rVV10", "program": "dft", "energy_above_hull_meV_per_atom": 24, "magnetic_order": "none"}, "notes_on_the_results": {"notes": ["An imaginary frequency means that in r²SCAN+rVV10 the crystal would distort along that vibration. Moving the atoms along the vibration at 30i cm⁻¹ would lower the space group to P-1.", "No shift counts as a value, since the structure is unstable as calculated.", "Its harmonic spectrum, by frozen waves, has a mode of 38i cm⁻¹ at q = (0, 0, 1/2), so the crystal may distort at 0 K, and all of this is for the undistorted structure."]}, "run_times": {"this_property": ["r²SCAN+rVV10 relaxation in a fixed cell, 7 runs (11 atoms, 245 k-points): from 9 s (1 step) to 56 s (6 steps) on 16 vCPUs (AMD EPYC), summing to 2.5 min.", "r²SCAN+rVV10 finite-difference Γ-point phonons with their ground state, 3 runs (11 atoms, 60 k-points): 73 to 86 s each on 16 vCPUs (Intel Xeon), summing to 4.1 min.", "Together these used 1.8 vCPU-hours."]}}